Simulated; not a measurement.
{"formula": "Cu2CdGeSe4", "space_group": "Pc", "property": "electric field gradients and quadrupole couplings", "method": {"name": "r²SCAN", "program": "dft", "known_error": "In our tests on 74 crystals, 83 quadrupole couplings of various elements lay typically 10% from the measured ones, and within 25% four times in five, though small ones can be far off."}, "notes": ["The gradients are for atoms at rest. Vzz is the tensor's principal value of largest size. A coupling is the size of eQVzz/h, for the isotope's tabulated quadrupole moment Q (Stone, IAEA, INDC(NDS)-0833, 2021). A site's number counts its element's sites in the structure's order.", "The remaining notes are on the crystal's structure and ground state.", "r²SCAN puts Cu's and Ag's filled d levels too high, so such a compound's gap is typically 0.6 to 1.1 eV too narrow, and can close."], "caution": "The crystal's structure or ground state is in some doubt; see the notes after the results.", "structure": {"cell": {"a": 6.636, "b": 6.988, "c": 10.376, "beta": 129.68}, "sites": [["Cu", "2a", 0, 0.1574, 0], ["Cu", "2a", 0.2585, 0.324, 0.7512], ["Cd", "2a", 0.7529, 0.3286, 0.245], ["Ge", "2a", 0.5, 0.1695, 0.4981], ["Se", "2a", 0.1561, 0.3433, 0.2482], ["Se", "2a", 0.3455, 0.1467, 0.9813], ["Se", "2a", 0.6188, 0.314, 0.7494], ["Se", "2a", 0.8792, 0.1614, 0.5159]], "relaxed_in": "r²SCAN", "starting_structure": "a calculated one from the Materials Project"}, "values": {"sites": {"Cu1": {"Vzz_1e21_V_per_m2": 1.37, "asymmetry": 0.25, "Vzz_axis": "at 54° to its shortest bond (to Se)", "isotope": "63Cu", "quadrupole_coupling_size_MHz": 7.27, "highest_NQR_line_MHz": 3.67}, "Cu2": {"Vzz_1e21_V_per_m2": -1.89, "asymmetry": 0.68, "Vzz_axis": "at 80° to its shortest bond (to Se)", "isotope": "63Cu", "quadrupole_coupling_size_MHz": 10.0, "highest_NQR_line_MHz": 5.39}, "Cd": {"Vzz_1e21_V_per_m2": -2.03, "asymmetry": 0.68}, "Ge": {"Vzz_1e21_V_per_m2": -0.77, "asymmetry": 0.68, "isotope": "73Ge", "quadrupole_coupling_size_MHz": 3.65, "highest_NQR_line_MHz": 0.585}, "Se1": {"Vzz_1e21_V_per_m2": 26.8, "asymmetry": 0.24}, "Se2": {"Vzz_1e21_V_per_m2": 28.0, "asymmetry": 0.3}, "Se3": {"Vzz_1e21_V_per_m2": 27.1, "asymmetry": 0.26}, "Se4": {"Vzz_1e21_V_per_m2": 29.7, "asymmetry": 0.18}}}, "ground_state": {"method": "r²SCAN", "program": "dft", "energy_above_hull_meV_per_atom": 15, "magnetic_order": "none"}, "notes_on_the_results": {"notes": ["By Löwdin's projections, Cu1's d orbitals hold 9.82 electrons, and dxy + dx²−y² − (dxz + dyz)/2 − dz² is +0.01, with z along the axis of Vzz; Cu2's d orbitals hold 9.81 electrons, and dxy + dx²−y² − (dxz + dyz)/2 − dz² is −0.02, with z along the axis of Vzz. These counts move charge from anions to cations, so they compare only between sites with like neighbours, and to about 0.03 electron. A positive imbalance makes Vzz more positive, but uneven p orbitals, which aren't counted, often outweigh it.", "The remaining notes are on the crystal's structure and ground state.", "Another structure of this formula, one from the Materials Project in space group I-42m, lies 12 meV per atom below the crystal."]}, "run_times": {"this_property": ["r²SCAN single point with electric field gradients (16 atoms, 120 k-points): 30 s on 16 vCPUs (AMD EPYC).", "r²SCAN single point (16 atoms, 120 k-points): 37 s on 16 vCPUs (AMD EPYC).", "Together these used 18 vCPU-minutes."]}}